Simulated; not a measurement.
{"formula": "TlAgPuCl5", "space_group": "C2/c", "property": "relaxed structure and formation energy", "method": {"name": "r²SCAN+rVV10", "program": "dft", "known_error": "On compounds of Pa to Cm in our tests, with or without rVV10, it missed over 50 measured formation enthalpies by 0.07 to 0.08 eV per atom and 147 volumes by 2.2% on average."}, "notes": ["A learned potential took the relaxation's first steps, and DFT finished it. No distortion of lower symmetry was looked for, except any that an order of spins or orbitals brings, so the crystal may be unstable against one.", "The values with spin–orbit coupling rest on a further run, with no atom moved and the spins started along c. All the others leave it out. With Pa to Cm we haven't tested the coupling's effect on the formation energy against measurement, and it can differ much between functionals and between programs.", "The hull is built from a list of measured and predicted phases of these elements, in the same method. Most of those were relaxed by a learned potential and then loosely by DFT, which in a few left the potential's cell as it was.", "In our tests the cohesive energies of 22 transition metals missed by 0.4 eV per atom on average, and a compound carries its elements' errors in proportion.", "In our tests the cohesive energies of Th to Cm missed by up to 1 eV per atom.", "Without spin–orbit coupling, which lowers free atoms of Tl, Pb, Bi and Po, the cohesive energy is too high.", "The density takes Pu's mass number as 244.", "A label such as Cl1 counts that element's sites, in the structure's order.", "Our list of phases has no other structure of this formula, so none was compared.", "A partly filled 5f shell has several states in r²SCAN, and a calculation can end in one that is up to 0.1 eV per atom above the lowest, with another gap and another ranking of the magnetic orders.", "The moments on plutonium are the spins alone, without the orbital moment, which opposes the spin and is usually as large or larger. The real moments on plutonium, and their order, may be quite different, or they may vanish. With five 5f electrons plutonium's real moment is about 1 μB at most, and with six it is zero, so a larger spin here doesn't mean a larger real moment.", "Plutonium has no stable isotope, so this crystal is radioactive.", "With spin–orbit coupling a gap in r²SCAN+rVV10 is usually too narrow, so it needn't be nearer the real one than the gap without.", "r²SCAN+rVV10 can choose the wrong magnetic order, or give one to a crystal that really has none."], "caution": "Some of these results are doubtful; see the notes after them.", "structure": {"cell": {"a": 8.448, "b": 11.701, "c": 9.723, "beta": 105.47}, "sites": [["Tl", "4e", 0, 0.3784, 0.25], ["Ag", "4e", 0, 0.6539, 0.25], ["Pu", "4a", 0, 0, 0], ["Cl", "4e", 0, 0.109, 0.25], ["Cl", "8f", 0.1377, 0.1947, 0.622], ["Cl", "8f", 0.191, 0.4225, 0.9822]], "relaxed_in": "r²SCAN+rVV10", "before_relaxation": {"source": "a calculated one from the Alexandria database", "space_group": "C2/c", "cell": {"a": 9.009, "b": 12.47, "c": 10.302, "beta": 112.96}, "sites": [["Tl", "4e", 0, 0.3476, 0.25], ["Ag", "4e", 0, 0.6902, 0.25], ["Pu", "4a", 0, 0, 0], ["Cl", "4e", 0, 0.0767, 0.25], ["Cl", "8f", 0.1136, 0.1986, 0.5991], ["Cl", "8f", 0.1879, 0.4464, 0.9359]]}}, "values": {"formation_energy_eV_per_atom": -1.67, "energy_above_hull_meV_per_atom": 79, "cohesive_energy_eV_per_atom": 3.64, "band_gap_eV": 1.05, "gap_is_direct": true, "least_direct_gap_eV": 1.05, "density_g_per_cm3": 5.26, "volume_Å3_per_atom": 28.94, "magnetic_order": "ferromagnetic", "kind_of_order_is_decided_in_this_method": false, "net_moment_μB_per_formula_unit": 5.0, "formation_energy_with_spin_orbit_eV_per_atom": -1.633, "band_gap_with_spin_orbit_eV": 0.9, "dimensions_of_bonding": 3, "is_polar": false, "nearest_neighbours_Å": {"Ag–Cl": 2.56, "Pu–Cl": 2.69, "Tl–Cl": 3.1}, "neighbours": {"Tl": "7 Cl at 3.10 to 3.45 Å and 1 Ag at 3.22 Å [2 more Cl at 4.10 Å]", "Ag": "4 Cl (2 at 2.56 and 2 at 2.61 Å) and 1 Tl at 3.22 Å [AgCl₄, with angles of 94, 95, 114 and 139°]", "Pu": "6 Cl (2 at 2.69, 2 at 2.73 and 2 at 2.74 Å) [PuCl₆ octahedron, angles 84 to 96°]", "Cl1": "2 Pu at 2.74 Å (125° apart) and 1 Tl at 3.15 Å", "Cl2": "1 Ag at 2.61 Å, 1 Pu at 2.69 Å and 1 Tl at 3.10 Å", "Cl3": "1 Ag at 2.56 Å, 1 Pu at 2.73 Å and 2 Tl at 3.34 and 3.45 Å"}, "lowest_mixture_of_other_formulas": [{"formula": "Tl2PuCl5", "space_group": "Pnma", "share_of_atoms": 0.5, "formation_energy_eV_per_atom": -1.904, "structure_is_from": "Alexandria"}, {"formula": "AgCl", "space_group": "Fm-3m", "share_of_atoms": 0.25, "formation_energy_eV_per_atom": -0.673, "structure_is_from": "the Materials Project"}, {"formula": "PuCl3", "space_group": "P6_3/m", "share_of_atoms": 0.25, "formation_energy_eV_per_atom": -2.514, "structure_is_from": "the Materials Project"}], "energy_above_that_mixture_meV_per_atom": 79}, "notes_on_the_results": {"notes": ["The crystal's relaxation moved far from the starting structure.", "Through its 7 Cl, Tl shares edges with 2 Tl, 1 Ag and 2 Pu, and corners with 4 Ag and 4 Pu. Through its 4 Cl, Ag shares an edge with 1 Tl, and corners with 4 Tl and 4 Pu. Through its 6 Cl, Pu shares edges with 2 Tl, and corners with 4 Tl, 4 Ag and 2 Pu (Pu–Cl–Pu 125°).", "The formation energy is relative to hcp Tl, fcc Ag, distorted δ-Pu (not its usual form, antiferromagnetic in r²SCAN+rVV10, unlike the real metal) and Cl₂ molecules.", "The magnetic order is undecided, since the lowest states are too close to rank with confidence.", "The band gap is direct, at a point near k = (0.45, 0, −0.06). Both edges of the gap belong to the majority spin. The valence bands are as high at the zone-boundary point k = (0, 1, 0), to within 0.01 eV. r²SCAN puts the filled 5f levels of plutonium too high and the empty ones too low, so the real gap may be much wider than r²SCAN's, as it was by 1.5 to 2 eV in our tests of three dioxides. Here k is in the reciprocal axes of the conventional cell.", "Spin–orbit coupling changes the gap by at most a third, and on average narrows the direct gaps by under a third of the least one, so the bands are taken not to be inverted by it."]}, "run_times": {"relaxation_and_ground_state": ["The learned potential PET-OMat, first guess at the structure, which DFT may not use (16 atoms): 8 s on 4 vCPUs (Intel Xeon).", "r²SCAN+rVV10 single point, 22 runs (spin-polarised): from 29 s (16 atoms, 24 k-points, light settings) to 4.7 min (32 atoms, 12 k-points, light settings) on 16 vCPUs, summing to 37 min.", "r²SCAN+rVV10 relaxation, 2 runs (16 atoms, spin-polarised): 1.8 min (24 k-points, 2 steps) and 13 min (3×3×3 k-mesh, 19 steps) on 16 vCPUs (Intel Xeon).", "r²SCAN+rVV10 single point, with its SCF unconverged (32 atoms, 12 k-points, spin-polarised, light settings): 4.2 min on 16 vCPUs (Intel Xeon).", "r²SCAN+rVV10 single point with band energies, 3 runs (16 atoms, spin-polarised): from 75 s (18 k-points, bands at 17 k-points) to 2.9 min (96 k-points, bands at 21 k-points) on 16 vCPUs (Intel Xeon), summing to 7.0 min.", "r²SCAN+rVV10+SOC single point with band energies, 2 runs (16 atoms, 18 k-points): 7.5 min (bands at 17 k-points) and 27 min (with a search for the band edges over many further k-points) on 16 vCPUs (Intel Xeon).", "Together these used 26 vCPU-hours."]}}